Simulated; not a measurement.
{"material": "amorphous Al₀.₇Si₀.₃O₁.₆₅ on monolayer WS₂", "family": "amorphous insulators on monolayer channels", "design": {"channel": "WS2", "host": "Al", "guest": "Si", "share": 0.3, "nitrogen": 0}, "what": "one periodic stack of amorphous Al₀.₇Si₀.₃O₁.₆₅ and monolayer WS₂, with two interfaces", "formula": "Al36W12H8O88S24Si15", "method": "A stack is periodic, with one perfect trigonal prismatic sheet of 12 formula units between the two faces of a film of the insulator. The film was melted and quenched alone by the learned potential PET-MAD, with every mass set to 25 u, and four hydrogens on each face, which extra anions balance (two H₂O in an oxide). Restraints kept it within 21 Å, the anions apart, and each hydrogen on an anion near its face. That potential, with D3's dispersion, laid the sheet on the film and set the stack's height. Then r²SCAN+rVV10 relaxed its atoms for up to about eight steps at Γ, and r²SCAN at one other k-point lined up the sheet and the film's middle by the potentials at their atoms. The insulator's edges are medians over 6 cells of the glass alone, which PET-MAD quenched and r²SCAN relaxed. They are from PBE0 with 1/ε∞ of exact exchange, in one snapshot of PET-MAD's zero-point and 300 K vibrations. The sheet is cut from the 2H crystal, as r²SCAN+rVV10 relaxes that. Its edges are the free sheet's in HSE06, each moved as spin–orbit coupling moves r²SCAN's. The code is our DFT code, but for the crystal, the spin–orbit shifts and the glass's ε∞, which are VASP's.", "check_against_measurements": {"summary": "This method failed its check, against 20 barriers for holes by photoemission on MoS₂ and WS₂ of one or more layers. A change of insulator was 1.31 eV off (root mean square), where 0.5 was allowed and predicting no change gives 1.28. The values were 1.0 eV off, and the worst, one each of TiO₂ and ZnO, 2.5 eV. Three changes of channel on silica were 0.95 eV off, against 0.57. Six conduction edges by internal photoemission were from 0.4 eV too low to 1.4 eV too high. These figures are from before hydrogen was tethered to the anions in the melt. The channel's gap, which the barrier for electrons subtracts, is unchecked, as are the density, the permittivity and the bonds.", "properties": {}}, "caveats": ["The barriers rest on the dipoles of the film's faces, which the potential and the assumed amount of hydrogen set, and the standard errors leave that out. The potential feels no long-range field, and nothing keeps a film unpolarised. So a stack's barriers are for the film's middle, between faces whose own can differ by 2 eV. An insulator that is grown on a sheet may meet it quite differently, and its screening of the sheet's gap isn't included.", "A stack has a gap if r²SCAN gives it over 0.3 eV at its one k-point. The others are averaged in, and the mean is unsound if they are the majority.", "By our own rule, a cell is partly crystallised if its cations' strongest Bragg peak is over half a perfect crystal's. Glassy ones have 0.15 to 0.4 of it, and some lie between.", "The hybrid's gaps of these glasses can miss those of real films by about 2 eV either way. Silica's is 9.9 eV against a measured 8.9 (Afanas'ev and Stesmans, 2000).", "The quick quench leaves defects in some films, such as molecules of water, or silicon with under four anions."], "against_photoemission": "This very pair wasn't compared. In the check's Al₂O₃ on monolayer WS₂, the barrier for holes is 0.32 eV above one group's measured value. This design may miss by another amount.", "this_stack": {"electron_barrier_ev": 1.388, "hole_barrier_ev": 4.396, "r2scan_gap_at_one_k_point_ev": 2.416}, "mean_of_all_stacks": {"electron_barrier_ev": 1.896, "hole_barrier_ev": 3.88, "percent_with_a_gap": 100.0}, "partly_crystallised": false, "strongest_bragg_peak_of_the_cations": 0.33, "closest_pair_across_without_hydrogen": {"atoms": "S–O", "angstrom": 2.87}, "hydrogens_on_no_anion": 0, "oxygens_with_two_or_more_hydrogens": 0, "silicons_with_under_four_anions": 0, "quench_ps": 14.1, "structure_from_learned_potential": {"lattice_angstrom": [[10.97, 0.0, 0.0], [-5.485, 9.5, 0.0], [0.0, 0.0, 26.767]], "sites_fractional": [["W", 0.1588, 0.66, 0.0543], ["S", 0.8259, 0.3262, 0.9954], ["S", 0.8257, 0.3272, 0.1123], ["W", 0.325, 0.9933, 0.0544], ["S", 0.9929, 0.6608, 0.9956], ["S", 0.9906, 0.6594, 0.1116], ["W", 0.16, 0.1613, 0.0539], ["S", 0.8251, 0.8265, 0.9959], ["S", 0.8266, 0.8279, 0.1128], ["W", 0.3249, 0.4929, 0.055], ["S", 0.9924, 0.1604, 0.9956], ["S", 0.9929, 0.1605, 0.112], ["W", 0.4915, 0.8279, 0.0542], ["S", 0.1602, 0.494, 0.996], ["S", 0.1583, 0.4943, 0.113], ["W", 0.4926, 0.3276, 0.0544], ["S", 0.1594, 0.9938, 0.9957], ["S", 0.1585, 0.9942, 0.112], ["W", 0.6601, 0.6606, 0.0549], ["S", 0.327, 0.3286, 0.996], ["S", 0.3264, 0.3273, 0.113], ["W", 0.8254, 0.9935, 0.054], ["S", 0.4925, 0.6602, 0.9979], ["S", 0.4926, 0.6618, 0.1127], ["W", 0.6595, 0.1601, 0.0539], ["S", 0.3248, 0.827, 0.9959], ["S", 0.3244, 0.8268, 0.1125], ["W", 0.8256, 0.4928, 0.0535], ["S", 0.4919, 0.1605, 0.9961], ["S", 0.493, 0.1603, 0.1126], ["W", 0.9922, 0.8274, 0.0541], ["S", 0.6584, 0.4942, 0.9958], ["S", 0.6612, 0.4934, 0.1119], ["W", 0.9926, 0.3273, 0.0541], ["S", 0.659, 0.9935, 0.9954], ["S", 0.6581, 0.9935, 0.1117], ["O", 0.1289, 0.8255, 0.1965], ["O", 0.1127, 0.8158, 0.4814], ["Al", 0.6097, 0.2961, 0.7149], ["O", 0.4669, 0.7073, 0.7319], ["Al", 0.0089, 0.6248, 0.6669], ["O", 0.4316, 0.2702, 0.8205], ["Al", 0.7829, 0.1253, 0.6808], ["Al", 0.4756, 0.1364, 0.3694], ["O", 0.9305, 0.2145, 0.4601], ["O", 0.719, 0.7863, 0.3112], ["O", 0.6705, 0.2028, 0.4809], ["O", 0.4371, 0.1571, 0.7265], ["Al", 0.3631, 0.9573, 0.7456], ["O", 0.1106, 0.0725, 0.4833], ["Si", 0.4067, 0.539, 0.7429], ["O", 0.7072, 0.7281, 0.6852], ["O", 0.8646, 0.1903, 0.6146], ["Si", 0.0039, 0.648, 0.3444], ["Si", 0.5869, 0.8113, 0.3189], ["Al", 0.1244, 0.6549, 0.8138], ["O", 0.7384, 0.4155, 0.5665], ["O", 0.1771, 0.3892, 0.627], ["O", 0.7059, 0.9632, 0.6463], ["O", 0.8804, 0.3292, 0.8759], ["O", 0.2332, 0.7584, 0.7653], ["O", 0.3431, 0.437, 0.4489], ["O", 0.3722, 0.4346, 0.2729], ["Si", 0.8981, 0.3238, 0.8164], ["Al", 0.8477, 0.5754, 0.7796], ["Al", 0.3347, 0.7853, 0.6319], ["Al", 0.4808, 0.3924, 0.4435], ["O", 0.9622, 0.5198, 0.2221], ["O", 0.754, 0.2126, 0.788], ["O", 0.392, 0.8778, 0.6908], ["Si", 0.3238, 0.5375, 0.3], ["O", 0.0885, 0.6728, 0.3949], ["Si", 0.7701, 0.1526, 0.4465], ["O", 0.0948, 0.7197, 0.2958], ["O", 0.4422, 0.5152, 0.7991], ["O", 0.2261, 0.9886, 0.7739], ["Al", 0.4695, 0.0891, 0.4692], ["Al", 0.6027, 0.828, 0.6877], ["O", 0.6224, 0.2562, 0.3264], ["O", 0.2385, 0.495, 0.737], ["O", 0.4691, 0.7343, 0.634], ["O", 0.5664, 0.5456, 0.4055], ["O", 0.4826, 0.0107, 0.4063], ["Al", 0.6071, 0.5492, 0.6645], ["O", 0.9673, 0.2587, 0.7001], ["Al", 0.0077, 0.3442, 0.6385], ["O", 0.7281, 0.5845, 0.8289], ["Si", 0.7766, 0.6779, 0.3023], ["Al", 0.5316, 0.6861, 0.58], ["O", 0.1537, 0.3538, 0.5205], ["Al", 0.7362, 0.3885, 0.5006], ["Al", 0.8268, 0.0083, 0.597], ["O", 0.5121, 0.2303, 0.5997], ["O", 0.5398, 0.7797, 0.3784], ["O", 0.4227, 0.9075, 0.4862], ["O", 0.4592, 0.4681, 0.7033], ["O", 0.6774, 0.8356, 0.5555], ["Al", 0.0402, 0.1834, 0.4977], ["Al", 0.262, 0.3957, 0.5732], ["Al", 0.9988, 0.4439, 0.2709], ["O", 0.9278, 0.4551, 0.6395], ["O", 0.4221, 0.6811, 0.4517], ["O", 0.9602, 0.8962, 0.7466], ["O", 0.6372, 0.9713, 0.3044], ["O", 0.216, 0.5907, 0.8446], ["O", 0.9002, 0.0561, 0.5367], ["O", 0.3564, 0.3042, 0.5671], ["O", 0.0088, 0.8687, 0.5539], ["O", 0.2218, 0.0493, 0.6096], ["Al", 0.1231, 0.2033, 0.8297], ["O", 0.2214, 0.3373, 0.8691], ["Al", 0.5011, 0.8663, 0.4323], ["O", 0.8736, 0.6797, 0.3486], ["O", 0.4944, 0.9887, 0.7884], ["Al", 0.2599, 0.806, 0.5151], ["O", 0.6372, 0.5202, 0.2994], ["Al", 0.8966, 0.804, 0.6915], ["O", 0.448, 0.6997, 0.2873], ["O", 0.3293, 0.5259, 0.3607], ["O", 0.3649, 0.0906, 0.5206], ["O", 0.6648, 0.4286, 0.6657], ["O", 0.8587, 0.2569, 0.2836], ["Al", 0.5569, 0.4399, 0.81], ["Al", 0.0107, 0.6941, 0.2368], ["O", 0.1814, 0.6496, 0.6673], ["O", 0.7898, 0.0398, 0.2081], ["O", 0.9515, 0.489, 0.7971], ["O", 0.6886, 0.9752, 0.4567], ["O", 0.3804, 0.089, 0.3122], ["O", 0.484, 0.6204, 0.8851], ["O", 0.7093, 0.9853, 0.8352], ["Al", 0.7349, 0.091, 0.2589], ["O", 0.1993, 0.2317, 0.7643], ["O", 0.0141, 0.745, 0.8125], ["O", 0.8579, 0.7075, 0.2495], ["Si", 0.522, 0.4585, 0.2552], ["O", 0.7643, 0.1981, 0.3908], ["O", 0.1685, 0.4838, 0.2813], ["Al", 0.56, 0.4017, 0.5663], ["Si", 0.5115, 0.1921, 0.2782], ["Al", 0.0453, 0.6325, 0.4563], ["O", 0.4982, 0.3008, 0.2422], ["O", 0.0215, 0.7886, 0.646], ["Si", 0.3564, 0.1513, 0.574], ["O", 0.2737, 0.8166, 0.5789], ["O", 0.6952, 0.2237, 0.6792], ["Al", 0.2926, 0.6898, 0.7204], ["Al", 0.3205, 0.516, 0.8576], ["O", 0.0597, 0.0211, 0.8338], ["Al", 0.7731, 0.9092, 0.4996], ["Al", 0.7988, 0.2995, 0.3395], ["O", 0.5794, 0.5561, 0.5997], ["O", 0.672, 0.4236, 0.7641], ["Al", 0.3289, 0.1783, 0.7708], ["Al", 0.2814, 0.5311, 0.4891], ["O", 0.4585, 0.224, 0.4231], ["O", 0.377, 0.5697, 0.5482], ["Al", 0.1046, 0.3115, 0.7416], ["O", 0.5809, 0.5596, 0.2066], ["Si", 0.445, 0.5891, 0.4056], ["O", 0.6969, 0.993, 0.7332], ["O", 0.584, 0.1235, 0.2389], ["O", 0.1822, 0.6256, 0.4914], ["O", 0.9432, 0.9573, 0.635], ["Al", 0.7358, 0.3446, 0.626], ["Si", 0.059, 0.9237, 0.6084], ["O", 0.9295, 0.4741, 0.3314], ["Si", 0.0589, 0.9104, 0.7933], ["O", 0.579, 0.4062, 0.4991], ["O", 0.8686, 0.8381, 0.4731], ["O", 0.8801, 0.5006, 0.4686], ["O", 0.9066, 0.6399, 0.7171], ["Si", 0.6566, 0.0379, 0.7871], ["Si", 0.028, 0.9044, 0.4938], ["O", 0.0141, 0.2761, 0.801], ["H", 0.5829, 0.1507, 0.2044], ["H", 0.6824, 0.6237, 0.2089], ["H", 0.1926, 0.911, 0.2136], ["H", 0.8811, 0.0927, 0.1932], ["H", 0.7462, 0.6545, 0.854], ["H", 0.6426, 0.8959, 0.8498], ["H", 0.8363, 0.2433, 0.8949], ["H", 0.4897, 0.6416, 0.9202]]}, "structure_after_r2scan": {"lattice_angstrom": [[10.97, 0.0, 0.0], [-5.485, 9.5, 0.0], [0.0, 0.0, 26.767]], "sites_fractional": [["W", 0.1483, 0.6594, 0.0513], ["S", 0.8148, 0.3247, 0.9924], ["S", 0.8149, 0.3261, 0.1097], ["W", 0.3143, 0.9922, 0.0512], ["S", 0.9825, 0.6599, 0.992], ["S", 0.9801, 0.6583, 0.1091], ["W", 0.1492, 0.16, 0.0505], ["S", 0.8143, 0.8256, 0.9927], ["S", 0.8162, 0.8268, 0.1103], ["W", 0.3142, 0.4919, 0.052], ["S", 0.9811, 0.1592, 0.9923], ["S", 0.9827, 0.1595, 0.1094], ["W", 0.481, 0.8272, 0.0515], ["S", 0.1491, 0.4929, 0.9927], ["S", 0.1475, 0.4927, 0.1103], ["W", 0.4818, 0.3265, 0.0513], ["S", 0.1486, 0.9927, 0.992], ["S", 0.1481, 0.9937, 0.1093], ["W", 0.6494, 0.6594, 0.052], ["S", 0.3162, 0.3275, 0.9925], ["S", 0.3149, 0.3252, 0.1102], ["W", 0.8145, 0.9925, 0.0513], ["S", 0.4819, 0.6599, 0.995], ["S", 0.4817, 0.6603, 0.1104], ["W", 0.6483, 0.1589, 0.0509], ["S", 0.3145, 0.8259, 0.9925], ["S", 0.3143, 0.8261, 0.1101], ["W", 0.8152, 0.4923, 0.0504], ["S", 0.4813, 0.1595, 0.9926], ["S", 0.4818, 0.1591, 0.1099], ["W", 0.982, 0.8263, 0.051], ["S", 0.6478, 0.4932, 0.9923], ["S", 0.6504, 0.4917, 0.1094], ["W", 0.9819, 0.3262, 0.0512], ["S", 0.648, 0.9923, 0.9923], ["S", 0.6474, 0.9927, 0.1096], ["O", 0.1256, 0.8213, 0.1953], ["O", 0.116, 0.8162, 0.4823], ["Al", 0.6108, 0.2964, 0.7154], ["O", 0.468, 0.7066, 0.732], ["Al", 0.0109, 0.6253, 0.6675], ["O", 0.4344, 0.2698, 0.8211], ["Al", 0.7839, 0.1248, 0.6814], ["Al", 0.4787, 0.1369, 0.3697], ["O", 0.9339, 0.2163, 0.4613], ["O", 0.7245, 0.7886, 0.3142], ["O", 0.6738, 0.2041, 0.4819], ["O", 0.4381, 0.1569, 0.7269], ["Al", 0.3642, 0.957, 0.7465], ["O", 0.1141, 0.073, 0.4849], ["Si", 0.4077, 0.5378, 0.7425], ["O", 0.7102, 0.7278, 0.6861], ["O", 0.8639, 0.1913, 0.6147], ["Si", 0.0078, 0.6472, 0.3448], ["Si", 0.5912, 0.8124, 0.32], ["Al", 0.126, 0.6553, 0.8147], ["O", 0.7413, 0.4148, 0.5669], ["O", 0.1771, 0.386, 0.6275], ["O", 0.7089, 0.9632, 0.6471], ["O", 0.8839, 0.3353, 0.8758], ["O", 0.2348, 0.7585, 0.766], ["O", 0.3468, 0.4383, 0.45], ["O", 0.3752, 0.431, 0.2772], ["Si", 0.8997, 0.3242, 0.8168], ["Al", 0.8491, 0.575, 0.7804], ["Al", 0.3376, 0.7863, 0.6327], ["Al", 0.4844, 0.3942, 0.4436], ["O", 0.9613, 0.5189, 0.2239], ["O", 0.7556, 0.2134, 0.7881], ["O", 0.3924, 0.8783, 0.6914], ["Si", 0.3268, 0.5371, 0.3016], ["O", 0.094, 0.6748, 0.3954], ["Si", 0.7736, 0.1544, 0.4475], ["O", 0.0978, 0.7199, 0.2962], ["O", 0.4442, 0.5135, 0.7982], ["O", 0.2281, 0.9887, 0.7749], ["Al", 0.4727, 0.0901, 0.4697], ["Al", 0.6063, 0.8277, 0.6885], ["O", 0.6273, 0.2564, 0.3268], ["O", 0.2391, 0.4935, 0.7373], ["O", 0.4724, 0.7357, 0.6347], ["O", 0.5691, 0.5473, 0.4058], ["O", 0.4862, 0.012, 0.4072], ["Al", 0.6099, 0.5491, 0.6647], ["O", 0.9681, 0.2572, 0.7004], ["Al", 0.0083, 0.3441, 0.6388], ["O", 0.7313, 0.5831, 0.8301], ["Si", 0.7812, 0.6797, 0.3036], ["Al", 0.5348, 0.6871, 0.5807], ["O", 0.1576, 0.3543, 0.5213], ["Al", 0.7399, 0.39, 0.501], ["Al", 0.8284, 0.0097, 0.5975], ["O", 0.5161, 0.2302, 0.6004], ["O", 0.542, 0.7805, 0.3797], ["O", 0.426, 0.9087, 0.487], ["O", 0.4592, 0.4685, 0.7017], ["O", 0.6801, 0.8372, 0.5562], ["Al", 0.0438, 0.1845, 0.4984], ["Al", 0.2653, 0.3964, 0.5741], ["Al", 0.002, 0.4432, 0.2713], ["O", 0.9286, 0.4549, 0.6407], ["O", 0.4276, 0.6832, 0.4534], ["O", 0.9628, 0.897, 0.7475], ["O", 0.6395, 0.9722, 0.3058], ["O", 0.2191, 0.5924, 0.8451], ["O", 0.9035, 0.0572, 0.5375], ["O", 0.3618, 0.3065, 0.5683], ["O", 0.0106, 0.8662, 0.5548], ["O", 0.224, 0.0512, 0.6098], ["Al", 0.1235, 0.2025, 0.8307], ["O", 0.2233, 0.338, 0.8689], ["Al", 0.5045, 0.8676, 0.4331], ["O", 0.877, 0.6781, 0.35], ["O", 0.4961, 0.9887, 0.7892], ["Al", 0.2633, 0.8067, 0.5157], ["O", 0.6417, 0.5222, 0.3005], ["Al", 0.8994, 0.8027, 0.6929], ["O", 0.4532, 0.6982, 0.2887], ["O", 0.3292, 0.5284, 0.3626], ["O", 0.369, 0.0928, 0.5212], ["O", 0.6661, 0.4275, 0.6658], ["O", 0.8626, 0.2553, 0.2841], ["Al", 0.5591, 0.4402, 0.8115], ["Al", 0.0124, 0.694, 0.2372], ["O", 0.1832, 0.6495, 0.6679], ["O", 0.7868, 0.0349, 0.2081], ["O", 0.9535, 0.489, 0.7969], ["O", 0.6924, 0.9774, 0.4577], ["O", 0.3847, 0.0905, 0.3126], ["O", 0.4889, 0.6169, 0.8835], ["O", 0.7143, 0.9875, 0.8352], ["Al", 0.7368, 0.0895, 0.2592], ["O", 0.1998, 0.2296, 0.765], ["O", 0.0165, 0.7453, 0.8131], ["O", 0.8633, 0.7121, 0.2514], ["Si", 0.5249, 0.4594, 0.2569], ["O", 0.7675, 0.1999, 0.3919], ["O", 0.1727, 0.4849, 0.2816], ["Al", 0.5647, 0.4035, 0.5665], ["Si", 0.5163, 0.1934, 0.2785], ["Al", 0.0496, 0.6336, 0.4565], ["O", 0.5043, 0.3037, 0.2431], ["O", 0.0249, 0.7906, 0.6471], ["Si", 0.3604, 0.1529, 0.5747], ["O", 0.2772, 0.8182, 0.5796], ["O", 0.6959, 0.2227, 0.6801], ["Al", 0.2941, 0.6901, 0.7211], ["Al", 0.3219, 0.516, 0.8582], ["O", 0.0618, 0.0209, 0.8348], ["Al", 0.7762, 0.9103, 0.5003], ["Al", 0.8034, 0.2985, 0.3397], ["O", 0.5848, 0.5584, 0.5998], ["O", 0.6729, 0.4251, 0.7642], ["Al", 0.3311, 0.1785, 0.7718], ["Al", 0.2855, 0.5323, 0.49], ["O", 0.4624, 0.2254, 0.4237], ["O", 0.3796, 0.5705, 0.5495], ["Al", 0.1057, 0.3096, 0.7421], ["O", 0.5756, 0.5611, 0.2085], ["Si", 0.4486, 0.5921, 0.4063], ["O", 0.698, 0.9925, 0.7339], ["O", 0.5893, 0.1254, 0.2393], ["O", 0.1861, 0.6266, 0.4921], ["O", 0.9463, 0.9601, 0.6352], ["Al", 0.736, 0.342, 0.6263], ["Si", 0.061, 0.9248, 0.6091], ["O", 0.935, 0.4731, 0.3327], ["Si", 0.0611, 0.9105, 0.7944], ["O", 0.5834, 0.4088, 0.4993], ["O", 0.8719, 0.8392, 0.474], ["O", 0.8852, 0.5013, 0.4696], ["O", 0.9088, 0.6404, 0.7179], ["Si", 0.6584, 0.0383, 0.7878], ["Si", 0.0312, 0.9045, 0.4948], ["O", 0.0147, 0.2752, 0.8014], ["H", 0.5861, 0.1497, 0.2045], ["H", 0.677, 0.6237, 0.2073], ["H", 0.1815, 0.9136, 0.2093], ["H", 0.8816, 0.0566, 0.2022], ["H", 0.751, 0.65, 0.8566], ["H", 0.6499, 0.901, 0.852], ["H", 0.8444, 0.2565, 0.8983], ["H", 0.4976, 0.6413, 0.9184]]}, "definitions": "The barrier for holes is the channel's valence edge less the insulator's, and that for electrons is the insulator's conduction edge less the channel's. By our own rule, the glass's valence edge passes over one filled level for every 20 anions, which in oxides usually puts it 0.2 to 0.7 eV under the highest, and with nitrogen can put it further. Its conduction edge passes over up to as many empty levels that are spread over fewer than ten atoms.", "run_times": ["r²SCAN and HSE06 on the channel in our DFT code, 2 runs (3 to 12 atoms): 22 to 28 s each on 16 vCPUs (AMD EPYC, Intel Xeon).", "melt, quench and vibrations of the glass with PET-MAD, 6 runs (122 atoms): 1,939 to 2,261 s each on 4 vCPUs (AMD EPYC, Intel Xeon).", "r²SCAN relaxation of the glass in our DFT code, 6 runs (122 atoms): 97 to 336 s each on 16 vCPUs (AMD EPYC, Intel Xeon).", "levels of the glass in our DFT code, once with HSE06 and twice with dielectric-dependent PBE0, 6 runs (122 atoms): 254 to 381 s each on 16 vCPUs (Intel Xeon).", "melt and quench of the film with PET-MAD, 16 runs (147 atoms): 2,359 to 2,968 s each on 4 vCPUs (AMD EPYC).", "relaxation of the sheet on the film with PET-MAD and D3, 16 runs (183 atoms): 228 to 1,044 s each on 4 vCPUs (AMD EPYC, Intel Xeon).", "r²SCAN+rVV10 relaxation of the stack in our DFT code, 16 runs (183 atoms): 60 to 140 s each on 16 vCPUs (AMD EPYC, Intel Xeon)."]}